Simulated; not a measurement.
{"material": "amorphous Sb₁₇Se₈₃", "family": "infrared chalcogenide glasses", "design": {"base": "Se", "second": "Sb", "second_percent": 17, "third": null, "third_percent": 0, "fourth": null, "fourth_percent": 0}, "nominal_atomic_percent": {"Sb": 17.0, "Se": 83.0}, "method": "A learned potential (a NEP) made 4 melts of about 100 atoms at 1400 K. The DFT code then cooled them on r²SCAN+rVV10's own forces, from 1200 to 300 K at 14 K/ps under 0.3 GPa, at Γ, with large-core PAW datasets, a cutoff of 300 eV, a smearing of 0.15 eV, steps of 10 fs and a loose convergence of the electrons. It then relaxed the atoms and the volume at 0 K, with its usual datasets. The load was chosen to bring six trial glasses near their measured densities when a learned potential cooled them. So fast a quench leaves more disorder than a real glass has, and the composition may really crystallise or unmix. The DFT code calculated the cells in r²SCAN+rVV10 at Γ, without spin. A cell counts as relaxed if no force is over 0.15 eV/Å. A learned potential proposes how the ions follow a strain or a field, and directions in which it slides are pinned. That can leave one cell's modulus a fifth too high. The moduli are Voigt's averages, an upper bound. Neighbours are counted within 0.4 Å of the sum of their covalent radii but not across four-membered rings, and their means are over the atoms. The mean bond length averages each kind of bond's median. The formation energy is from the elements' crystals, in the same build and at the same cutoff but on their own k-meshes, with no correction. The electrons' responses are plain r²SCAN's. ε∞ and the Born charges are by perturbation theory, on a shifted 2×2×2 mesh. The spectrum is the DFT code's, of independent electrons on a 2×2×2 mesh, with the empty bands raised by HSE06's shift. Tauc's line is fitted where α is 100,000 to 400,000 per cm. The index is at 1550 nm, from that spectrum alone. The index leaves out the defects' absorption, below the Tauc gap or under 0.25 eV in r²SCAN. From that cut up to the foot of the range of Tauc's fit, or to 0.2 eV above the cut if that is higher, ε₂ is capped by a curve of Tauc's form, (1 − cut/E)², which is scaled to meet the spectrum there, so that ε₂ falls to zero with no step. That shape is a choice. The index's standard error holds the cut and the cap still. A nearly gapless cell's index can be a fifth from the others'. In plain r²SCAN the mean gap of the cells is 1.10 eV at Γ, but 1.02 eV on the spectrum's mesh, so a gap at Γ can overstate a cell's band gap.", "check_against_measurements": "None of these values has been checked against measurements.", "density_g_per_cm3": {"mean": 4.56, "standard_error": 0.026, "cells": 4}, "youngs_modulus_gpa": null, "refractive_index": {"mean": 2.793, "standard_error": 0.013, "cells": 4}, "static_dielectric_constant": {"mean": 11.311, "standard_error": 0.432, "cells": 4}, "tauc_gap_ev": {"mean": 1.496, "standard_error": 0.033, "cells": 4}, "mean_coordination": {"mean": 2.19, "standard_error": 0.008, "cells": 4}, "mean_bond_length_angstrom": {"mean": 2.482, "standard_error": 0.001, "cells": 4}, "formation_energy_ev_per_atom": {"mean": -0.019, "standard_error": 0.003, "cells": 4}, "reuss_lower_bound_on_youngs_modulus_gpa": null, "neighbours": {"Sb": {"Se": {"number": 3.074, "median_distance_angstrom": 2.621}}, "Se": {"Sb": {"number": 0.628, "median_distance_angstrom": 2.621}, "Se": {"number": 1.381, "median_distance_angstrom": 2.356}}}, "spectrum": {"note": "Near and below the gap it includes the defect states that so fast a quench leaves. There one cell's transition can dominate, and so coarse a mesh can exaggerate it.", "photon_energy_ev": [0.5, 1.0, 1.5, 2.0, 2.5, 3.0, 3.5, 4.0, 4.5], "epsilon_2": [0.0, 0.003, 0.153, 1.866, 5.234, 7.84, 9.297, 9.828, 9.492]}, "each_cells_hse06_gap_between_levels_at_gamma_ev": [1.65, 1.676, 1.083, 1.813], "hse06_shift_of_the_spectrum_ev": 0.515, "each_cells_refractive_index": [2.832, 2.786, 2.774, 2.781], "notes_on_the_results": {"why_null": "Values of youngs_modulus_gpa and reuss_lower_bound_on_youngs_modulus_gpa that aren't known to be sound are left out.", "remarks": ["HSE06's highest filled and lowest empty levels at Γ may be a defect's.", "HSE06's shift is how much further apart it puts the six levels on each side of the gap, on average, than r²SCAN does.", "Tauc's line is fitted to the cells' mean r²SCAN spectrum of independent electrons, raised by HSE06's shift, where α is 100,000 to 400,000 cm⁻¹.", "The cells that have a spectrum have a mean density of 4.560 g/cm³.", "The index depends on the place and the shape of its cut. With a linear ramp from 0.2 eV below the cut to 0.2 eV above it, in place of the cap, it would be 2.795."]}, "run_times": ["melt and quench on a learned NEP in LAMMPS, and an anneal on PET-MAD-S 1.6, of which only 4 hot melts are used here, 6 runs (97 to 104 atoms): 671 to 757 s each on 4 vCPUs (Intel Xeon).", "r²SCAN+rVV10 dynamics in the DFT code, for one of a quench's four stages, 16 runs (97 to 104 atoms): 3,116 to 11,450 s each on 16 vCPUs (Intel Xeon).", "r²SCAN+rVV10 relaxation, 4 runs (97 to 104 atoms): 178 to 486 s each on 8 vCPUs (AMD EPYC, Intel Xeon).", "r²SCAN+rVV10 elastic constants in the DFT code, with the ions' moves proposed by the learned potential PET-MAD-S 1.6, 4 runs (97 to 104 atoms): 193 to 706 s each on 16 vCPUs (Intel Xeon).", "r²SCAN optical spectrum and HSE06 levels in the DFT code, 4 runs (97 to 104 atoms): 183 to 299 s each on 16 vCPUs (Intel Xeon).", "r²SCAN response to a field in the DFT code, 4 runs (97 to 104 atoms): 494 to 2,886 s each on 16 vCPUs (AMD EPYC, Intel Xeon).", "r²SCAN+rVV10 force constants in the DFT code, along moves proposed by the learned potential PET-MAD-S 1.6, 4 runs (97 to 104 atoms): 146 to 297 s each on 16 vCPUs (AMD EPYC, Intel Xeon)."]}